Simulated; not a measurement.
{"formula": "Cs2HgBrCl3", "space_group": "Immm", "property": "electric field gradients and quadrupole couplings", "method": {"name": "r²SCAN+rVV10", "program": "dft", "known_error": "These runs use's own PAW data, which differ from the ground state's."}, "notes": ["The gradients are for atoms at rest. Vzz is the tensor's principal value of largest size. A coupling is the size of eQVzz/h, for the isotope's tabulated quadrupole moment Q (Stone, IAEA, INDC(NDS)-0833, 2021). A site's number counts its element's sites in the structure's order.", "Spin–orbit coupling is left out, which can move the gradients at and beside Hg. In our tests it moved some heavy elements' by next to nothing, and Bi's in Bi₂Se₃ by over half.", "We haven't compared a gradient at Hg with measurement, so the known error doesn't cover it.", "The remaining notes are on the crystal's structure and ground state.", "The gap of a halide in r²SCAN+rVV10 is typically 25 to 35% too narrow, by our tests."], "values": {"sites": {"Cs": {"Vzz_1e21_V_per_m2": -2.08, "asymmetry": 0.21, "isotope": "133Cs", "quadrupole_coupling_size_MHz": 0.172, "highest_NQR_line_MHz": 0.037}, "Hg": {"Vzz_1e21_V_per_m2": -8.18, "asymmetry": 0.33, "Vzz_axis": "along c (towards a neighbouring Cl)", "isotope": "201Hg", "quadrupole_coupling_size_MHz": 76.6, "highest_NQR_line_MHz": 39.0}, "Br": {"Vzz_1e21_V_per_m2": 31.5, "asymmetry": 0.07, "isotope": "79Br", "quadrupole_coupling_size_MHz": 235, "highest_NQR_line_MHz": 118}, "Cl1": {"Vzz_1e21_V_per_m2": 13.6, "asymmetry": 0.1, "isotope": "35Cl", "quadrupole_coupling_size_MHz": 26.8, "highest_NQR_line_MHz": 13.4}, "Cl2": {"Vzz_1e21_V_per_m2": 10.4, "asymmetry": 0.01, "isotope": "35Cl", "quadrupole_coupling_size_MHz": 20.5, "highest_NQR_line_MHz": 10.2}}}, "structure": {"cell": {"a": 5.377, "b": 5.48, "c": 16.886}, "sites": [["Cs", "4i", 0, 0, 0.358], ["Hg", "2a", 0, 0, 0], ["Br", "2d", 0.5, 0, 0.5], ["Cl", "2b", 0, 0.5, 0.5], ["Cl", "4i", 0, 0, 0.1563]], "relaxed_in": "r²SCAN+rVV10", "starting_structure": "a calculated one from the Alexandria database"}, "ground_state": {"method": "r²SCAN+rVV10", "program": "dft", "energy_above_hull_meV_per_atom": 25, "magnetic_order": "none"}, "run_times": {"this_property": ["r²SCAN+rVV10 single point with electric field gradients (7 atoms, 147 k-points): 14 s on 4 vCPUs (Intel Xeon)."]}}